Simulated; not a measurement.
{"formula": "CdGeO3", "space_group": "Pnma", "property": "relaxed structure and formation energy", "method": {"name": "r²SCAN", "program": "dft", "known_error": "On oxides and halides in our tests, it missed measured formation enthalpies by 0.07 eV per atom and volumes by 1% on average. Its competing phases and elements may have used any of our builds. Put on one zero, their energies agreed within 0.13 meV per atom in nine of ten, but about one magnetic run in fifty ended in another state."}, "notes": ["A learned potential took the relaxation's first steps, and DFT finished it. No distortion of lower symmetry was looked for, except any that an order of spins or orbitals brings, so the crystal may be unstable against one.", "The hull is built from a list of measured and predicted phases of these elements, in the same method. Most of those were relaxed by a learned potential and then loosely by DFT, which in a few left the potential's cell as it was.", "A label such as O1 counts that element's sites, in the structure's order.", "The formation energy is relative to hcp Cd, diamond Ge and O₂ molecules.", "The gap of an oxide of Zn, Cd, In or tetravalent Sn in r²SCAN is often half the real one."], "values": {"formation_energy_eV_per_atom": -1.564, "energy_above_hull_meV_per_atom": 82, "cohesive_energy_eV_per_atom": 4.26, "band_gap_eV": 1.92, "gap_is_direct": true, "least_direct_gap_eV": 1.92, "density_g_per_cm3": 7.54, "volume_Å3_per_atom": 10.27, "magnetic_order": "none", "dimensions_of_bonding": 3, "is_polar": false, "nearest_neighbours_Å": {"Ge–O": 1.9, "Cd–O": 2.22}, "neighbours": {"Cd": "8 O at 2.22 to 2.64 Å [2 more O at 3.00 to 3.04 Å]", "Ge": "6 O (2 at 1.90 and 4 at 1.92 Å) [GeO₆ octahedron]", "O1": "2 Ge at 1.92 Å (151° apart) and 2 Cd at 2.22 and 2.38 Å", "O2": "2 Ge at 1.90 and 1.92 Å (152° apart) and 3 Cd (1 at 2.25, 1 at 2.52 and 1 at 2.64 Å)"}, "shortest_distances_of_other_pairs_Å": {"Cd–Ge": 3.08, "Cd–Cd": 3.66, "Ge–Ge": 3.71}, "lowest_mixture_of_other_formulas": [{"formula": "Cd2Ge3O8", "space_group": "C2/m", "share_of_atoms": 0.65, "formation_energy_eV_per_atom": -1.687, "structure_is_from": "Alexandria"}, {"formula": "Cd2GeO4", "space_group": "Pnma", "share_of_atoms": 0.35, "formation_energy_eV_per_atom": -1.568, "structure_is_from": "the Materials Project"}], "energy_above_that_mixture_meV_per_atom": 82}, "measured": ["Measured on Cd2Ge2O6 (diopside type, C2/c): density 5.7 g/cm³ (direct density measurement).", "Measured on CdGeO3 (C2/c): volume 13.41 Å³/atom (diffraction)."], "structure": {"cell": {"a": 5.279, "b": 7.445, "c": 5.225}, "sites": [["Cd", "4c", 0.0346, 0.25, 0.492], ["Ge", "4a", 0, 0, 0], ["O", "4c", 0.4746, 0.25, 0.5874], ["O", "8d", 0.2106, 0.5459, 0.7069]], "relaxed_in": "r²SCAN", "before_relaxation": {"source": "a calculated one from the Materials Project", "space_group": "Pnma", "cell": {"a": 5.364, "b": 7.581, "c": 5.312}, "sites": [["Cd", "4c", 0.0356, 0.25, 0.4917], ["Ge", "4a", 0, 0, 0], ["O", "4c", 0.4709, 0.25, 0.5901], ["O", "8d", 0.2103, 0.5477, 0.7053]]}}, "notes_on_the_results": {"notes": ["Through its 8 O, Cd shares faces with 2 Ge, edges with 4 Cd and 4 Ge, and corners with 6 Cd and 2 Ge. Through its 6 O, Ge shares faces with 2 Cd, edges with 4 Cd, and corners with 2 Cd and 6 Ge (Ge–O–Ge 151 to 152°).", "Another structure of this formula, one from the Materials Project in space group I4_1/a, lies 77 meV per atom below the crystal. That structure has a formation energy of −1.641 eV per atom and 11.9 Å³ per atom, and is listed with 80 atoms in its primitive cell. On its own mesh of k-points, that structure's gap is 2.1 eV in r²SCAN. The Materials Project or the COD lists a sample in that space group.", "No moments survive from a start with parallel spins.", "The band gap is direct, at Γ."]}, "run_times": {"relaxation_and_ground_state": ["r²SCAN single point, 2 runs (20 atoms): 12 s (54 k-points, spin-polarised) and 22 s (200 k-points) on 4 vCPUs (AMD EPYC).", "r²SCAN relaxation (20 atoms, 54 k-points, 5 steps): 8 s on 16 vCPUs (AMD EPYC).", "r²SCAN single point with band energies (20 atoms, 54 k-points, bands at 80 k-points): 9 s on 16 vCPUs (AMD EPYC).", "r²SCAN single point with band energies (20 atoms, 54 k-points, bands at 4 k-points): 8 s on 4 vCPUs (AMD EPYC).", "Together these used 7.3 vCPU-minutes."]}}